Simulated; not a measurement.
{"material": "Si₀.₇₅Ge₀.₂₅/Si on Ge(001)", "family": "junctions of silicon, germanium and tin", "design": {"substrate": "Ge", "face": "001", "first": "Si0.75Ge0.25", "second": "Si"}, "junction": "Si₀.₇₅Ge₀.₂₅/Si on Ge(001)", "substrate": "Ge", "face": "001", "method": "VASP. Each layer is strained to the substrate's lattice and relaxed in r²SCAN+rVV10. Its band edges are HSE06's, plus the shift that spin–orbit coupling gives the valence edge in r²SCAN. A superlattice of the two, relaxed in r²SCAN, lines them up. An alloy's conduction edge is the centre of its lowest unfolded valley. Its valence edge comes from the centre of its cell's three top levels, split again by the standard three-band formula, with its parents' calculated splitting under this strain and the cell's own strength of spin–orbit coupling.", "check_against_measurements": {"summary": "Against 19 measured junctions on (001), the barrier for holes missed by 0.10 eV on average, which passed narrowly. Most were measured by only one laboratory each, 17 have pure silicon as one side, and only three differ in tin, by up to 10%. The four barriers for electrons all join silicon to alloys with at most 35% germanium, so those in germanium-rich or tin alloys are unchecked, as are junctions of germanium with its tin alloys, the (110) face and the gaps.", "properties": {"barrier for holes": {"bar": "met", "least_change_taken_as_resolved": "0.2 eV"}, "barrier for electrons": {"bar": "missed, with only four measured junctions against the six needed, though those were 0.05 eV off on average", "least_change_taken_as_resolved": "0.2 eV"}}}, "limits": "The atoms are at rest and the interfaces abrupt. Each layer is taken as coherent and uniform, whether or not it could be grown so. This method's gaps are mostly too small, by up to about 0.3 eV in cubic III–V compounds, 0.5 in cubic II–VI ones and 0.9 in ZnO, so it can close a narrow gap that is really open. Against the centre of the top levels in cells of 256 atoms, in r²SCAN without spin–orbit coupling, an alloy's valence edge was mostly within 0.04 eV, but up to 0.12 too low in alloys of very unlike anions, whose highest, partly localised level lay up to 0.18 above it. The small cell also mixes the valleys, so the conduction edge can lie 0.3 eV above the cell's lowest level, and is then uncertain by about 0.1.", "definition": "A barrier is the step in energy that a carrier meets in passing from the first layer into the second, as the mean of the superlattice's two interfaces. For electrons it is the second layer's conduction edge less the first's, and for holes the first layer's valence edge less the second's.", "barriers_eV": {"HSE06": {"electrons": -0.196, "holes": 0.122}, "HSE06 with spin–orbit coupling": {"electrons": -0.196, "holes": 0.127}}, "alignment_as_calculated": "of type II, with electrons in the second layer and holes in the first, whose edges lie 0.34 eV apart, though its smaller barrier is near enough to zero for the method's error to change the type", "first_layer": {"material": "Si0.75Ge0.25", "cell": "one special quasirandom structure of 32 atoms", "unstrained_a_by_Vegards_law_A": 5.486, "mean_strain_in_plane_percent": 2.99, "strain_along_growth_axis_percent": -2.48, "mean_tensile_stress_in_plane_GPa": 4.9, "mean_bond_lengths_A": {"Ge–Ge": 2.461, "Si–Ge": 2.42, "Si–Si": 2.387}, "band_gap_eV": {"HSE06": 0.543, "HSE06 with spin–orbit coupling": 0.537}, "HSE06_valleys_above_conduction_edge_eV": {"Δ": [0.5, 0.51, 0.0], "X": [0.58, 0.61, 0.18], "L": [0.82, 0.83, 0.82, 0.83], "Γ": [2.11]}, "splitting_of_top_two_valence_bands_from_its_parents_under_this_strain_eV": 0.35, "small_cells_own_highest_level_above_the_valence_edge_eV": -0.003, "structure_before_relaxing": {"cell_A": [[7.99, 0.0, 0.0], [0.0, 7.99, 0.0], [0.0, 0.0, 10.672]], "symbols": ["Si", "Si", "Si", "Ge", "Ge", "Si", "Si", "Si", "Si", "Si", "Si", "Si", "Ge", "Si", "Ge", "Si", "Si", "Si", "Si", "Si", "Ge", "Si", "Si", "Si", "Si", "Ge", "Ge", "Si", "Si", "Ge", "Si", "Si"], "positions_A": [[0.0, 0.0, 0.667], [1.998, 0.0, 2.001], [1.998, 1.998, 3.335], [0.0, 1.998, 4.669], [0.0, 0.0, 6.003], [1.998, 0.0, 7.337], [1.998, 1.998, 8.671], [0.0, 1.998, 10.005], [0.0, 3.995, 0.667], [1.998, 3.995, 2.001], [1.998, 5.993, 3.335], [0.0, 5.993, 4.669], [0.0, 3.995, 6.003], [1.998, 3.995, 7.337], [1.998, 5.993, 8.671], [0.0, 5.993, 10.005], [3.995, 0.0, 0.667], [5.993, 0.0, 2.001], [5.993, 1.998, 3.335], [3.995, 1.998, 4.669], [3.995, 0.0, 6.003], [5.993, 0.0, 7.337], [5.993, 1.998, 8.671], [3.995, 1.998, 10.005], [3.995, 3.995, 0.667], [5.993, 3.995, 2.001], [5.993, 5.993, 3.335], [3.995, 5.993, 4.669], [3.995, 3.995, 6.003], [5.993, 3.995, 7.337], [5.993, 5.993, 8.671], [3.995, 5.993, 10.005]]}, "structure_after_relaxing": {"cell_A": [[7.99, 0.0, 0.0], [0.0, 7.99, 0.0], [0.0, 0.0, 10.7]], "symbols": ["Si", "Si", "Si", "Ge", "Ge", "Si", "Si", "Si", "Si", "Si", "Si", "Si", "Ge", "Si", "Ge", "Si", "Si", "Si", "Si", "Si", "Ge", "Si", "Si", "Si", "Si", "Ge", "Ge", "Si", "Si", "Ge", "Si", "Si"], "positions_A": [[0.003, 0.008, 0.675], [2.005, -0.002, 1.995], [2.026, 1.997, 3.3], [0.003, 1.989, 4.633], [0.005, -0.02, 6.048], [2.002, 0.025, 7.387], [2.002, 1.996, 8.703], [0.01, 1.995, 10.03], [0.024, 3.989, 0.647], [2.001, 3.998, 1.987], [2.001, 5.994, 3.323], [0.032, 6.0, 4.662], [0.027, 4.014, 6.017], [2.026, 3.97, 7.365], [2.007, 5.994, 8.71], [-0.017, 5.996, 10.058], [3.992, 0.004, 0.67], [5.984, 0.025, 1.983], [5.963, 1.977, 3.327], [3.99, 2.015, 4.654], [3.99, 0.006, 6.025], [5.988, -0.003, 7.404], [5.99, 1.977, 8.728], [3.986, 1.99, 10.035], [3.971, 3.993, 0.643], [5.989, 3.968, 1.974], [5.988, 6.014, 3.351], [3.962, 5.975, 4.682], [3.969, 3.989, 5.997], [5.963, 3.999, 7.382], [5.986, 6.015, 8.737], [4.014, 6.0, 10.063]]}}, "second_layer": {"material": "Si", "cell": "four atoms", "unstrained_a_by_Vegards_law_A": 5.432, "mean_strain_in_plane_percent": 4.01, "strain_along_growth_axis_percent": -3.08, "mean_tensile_stress_in_plane_GPa": 6.6, "mean_bond_lengths_A": {"Si–Si": 2.392}, "band_gap_eV": {"HSE06": 0.469, "HSE06 with spin–orbit coupling": 0.469}, "HSE06_valleys_above_conduction_edge_eV": {"Δ": [0.65, 0.65, -0.0], "X": [0.78, 0.78, 0.22], "L": [1.11, 1.11, 1.11, 1.11], "Γ": [2.34]}, "r2SCAN_splitting_of_top_two_valence_bands_eV": 0.465, "structure_before_relaxing": {"cell_A": [[3.995, 0.0, 0.0], [0.0, 3.995, 0.0], [0.0, 0.0, 5.235]], "symbols": ["Si", "Si", "Si", "Si"], "positions_A": [[0.0, 0.0, 0.654], [1.998, 0.0, 1.963], [1.998, 1.998, 3.272], [0.0, 1.998, 4.58]]}, "structure_after_relaxing": {"cell_A": [[3.995, 0.0, 0.0], [0.0, 3.995, 0.0], [0.0, 0.0, 5.265]], "symbols": ["Si", "Si", "Si", "Si"], "positions_A": [[-0.0, 0.0, 0.658], [1.998, -0.0, 1.974], [1.998, 1.998, 3.29], [0.0, 1.998, 4.607]]}}, "superlattice_before_relaxing": {"cell_A": [[7.99, 0.0, 0.0], [0.0, 7.99, 0.0], [0.0, 0.0, 31.844]], "symbols": ["Si", "Si", "Si", "Ge", "Ge", "Si", "Si", "Si", "Si", "Si", "Si", "Si", "Ge", "Si", "Ge", "Si", "Si", "Si", "Si", "Si", "Ge", "Si", "Si", "Si", "Si", "Ge", "Ge", "Si", "Si", "Ge", "Si", "Si", "Si", "Si", "Si", "Ge", "Si", "Si", "Si", "Si", "Si", "Si", "Si", "Si", "Si", "Ge", "Ge", "Si", "Si", "Si", "Si", "Si", "Si", "Si", "Si", "Si", "Si", "Si", "Si", "Si", "Si", "Si", "Si", "Si", "Si", "Si", "Si", "Si", "Si", "Si", "Si", "Si", "Si", "Si", "Si", "Si", "Si", "Si", "Si", "Si", "Si", "Si", "Si", "Si", "Si", "Si", "Si", "Si", "Si", "Si", "Si", "Si", "Si", "Si", "Si", "Si"], "positions_A": [[0.003, 0.008, 0.675], [2.005, 7.988, 1.995], [2.026, 1.997, 3.3], [0.003, 1.989, 4.633], [0.005, 7.97, 6.048], [2.002, 0.025, 7.387], [2.002, 1.996, 8.703], [0.01, 1.995, 10.03], [0.024, 3.989, 0.647], [2.001, 3.998, 1.987], [2.001, 5.994, 3.323], [0.032, 6.0, 4.662], [0.027, 4.014, 6.017], [2.026, 3.97, 7.365], [2.007, 5.994, 8.71], [7.973, 5.996, 10.058], [3.992, 0.004, 0.67], [5.984, 0.025, 1.983], [5.963, 1.977, 3.327], [3.99, 2.015, 4.654], [3.99, 0.006, 6.025], [5.988, 7.987, 7.404], [5.99, 1.977, 8.728], [3.986, 1.99, 10.035], [3.971, 3.993, 0.643], [5.989, 3.968, 1.974], [5.988, 6.014, 3.351], [3.962, 5.975, 4.682], [3.969, 3.989, 5.997], [5.963, 3.999, 7.382], [5.986, 6.015, 8.737], [4.014, 6.0, 10.063], [0.003, 0.008, 11.375], [2.005, 7.988, 12.695], [2.026, 1.997, 14.0], [0.003, 1.989, 15.333], [0.024, 3.989, 11.347], [2.001, 3.998, 12.687], [2.001, 5.994, 14.023], [0.032, 6.0, 15.362], [3.992, 0.004, 11.37], [5.984, 0.025, 12.683], [5.963, 1.977, 14.027], [3.99, 2.015, 15.354], [3.971, 3.993, 11.342], [5.989, 3.968, 12.674], [5.988, 6.014, 14.05], [3.962, 5.975, 15.382], [7.99, 7.99, 16.708], [1.998, 7.99, 18.024], [1.998, 1.998, 19.34], [7.99, 1.998, 20.656], [7.99, 7.99, 21.972], [1.998, 7.99, 23.289], [1.998, 1.998, 24.605], [7.99, 1.998, 25.921], [7.99, 7.99, 27.237], [1.998, 7.99, 28.553], [1.998, 1.998, 29.869], [7.99, 1.998, 31.186], [7.99, 3.995, 16.708], [1.998, 3.995, 18.024], [1.998, 5.993, 19.34], [7.99, 5.993, 20.656], [7.99, 3.995, 21.972], [1.998, 3.995, 23.289], [1.998, 5.993, 24.605], [7.99, 5.993, 25.921], [7.99, 3.995, 27.237], [1.998, 3.995, 28.553], [1.998, 5.993, 29.869], [7.99, 5.993, 31.186], [3.995, 7.99, 16.708], [5.993, 7.99, 18.024], [5.993, 1.998, 19.34], [3.995, 1.998, 20.656], [3.995, 7.99, 21.972], [5.993, 7.99, 23.289], [5.993, 1.998, 24.605], [3.995, 1.998, 25.921], [3.995, 7.99, 27.237], [5.993, 7.99, 28.553], [5.993, 1.998, 29.869], [3.995, 1.998, 31.186], [3.995, 3.995, 16.708], [5.993, 3.995, 18.024], [5.993, 5.993, 19.34], [3.995, 5.993, 20.656], [3.995, 3.995, 21.972], [5.993, 3.995, 23.289], [5.993, 5.993, 24.605], [3.995, 5.993, 25.921], [3.995, 3.995, 27.237], [5.993, 3.995, 28.553], [5.993, 5.993, 29.869], [3.995, 5.993, 31.186]]}, "superlattice_after_relaxing": {"cell_A": [[7.99, 0.0, 0.0], [0.0, 7.99, 0.0], [0.0, 0.0, 31.844]], "symbols": ["Si", "Si", "Si", "Ge", "Ge", "Si", "Si", "Si", "Si", "Si", "Si", "Si", "Ge", "Si", "Ge", "Si", "Si", "Si", "Si", "Si", "Ge", "Si", "Si", "Si", "Si", "Ge", "Ge", "Si", "Si", "Ge", "Si", "Si", "Si", "Si", "Si", "Ge", "Si", "Si", "Si", "Si", "Si", "Si", "Si", "Si", "Si", "Ge", "Ge", "Si", "Si", "Si", "Si", "Si", "Si", "Si", "Si", "Si", "Si", "Si", "Si", "Si", "Si", "Si", "Si", "Si", "Si", "Si", "Si", "Si", "Si", "Si", "Si", "Si", "Si", "Si", "Si", "Si", "Si", "Si", "Si", "Si", "Si", "Si", "Si", "Si", "Si", "Si", "Si", "Si", "Si", "Si", "Si", "Si", "Si", "Si", "Si", "Si"], "positions_A": [[0.003, 0.005, 0.676], [2.008, 7.988, 1.99], [2.028, 1.996, 3.297], [0.002, 1.988, 4.628], [0.004, 7.971, 6.049], [2.002, 0.025, 7.391], [2.002, 1.997, 8.707], [0.011, 1.996, 10.035], [0.03, 3.992, 0.646], [2.002, 3.999, 1.988], [2.002, 5.995, 3.322], [0.033, 6.001, 4.661], [0.027, 4.014, 6.017], [2.027, 3.97, 7.367], [2.007, 5.993, 8.716], [7.973, 5.996, 10.064], [3.991, -0.001, 0.656], [5.981, 0.02, 1.976], [5.961, 1.977, 3.316], [3.991, 2.015, 4.652], [3.99, 0.007, 6.027], [5.988, 7.987, 7.409], [5.989, 1.977, 8.734], [3.985, 1.99, 10.042], [3.965, 3.997, 0.635], [5.987, 3.974, 1.964], [5.987, 6.015, 3.351], [3.961, 5.975, 4.683], [3.969, 3.988, 5.998], [5.962, 4.0, 7.385], [5.985, 6.015, 8.744], [4.014, 6.001, 10.072], [0.005, 0.009, 11.379], [2.002, 7.988, 12.707], [2.023, 1.998, 14.013], [0.006, 1.992, 15.367], [0.024, 3.988, 11.354], [2.001, 3.998, 12.696], [1.997, 5.992, 14.036], [0.03, 5.996, 15.388], [3.991, 0.005, 11.38], [5.989, 0.027, 12.688], [5.968, 1.972, 14.041], [3.989, 1.995, 15.365], [3.972, 3.991, 11.352], [5.99, 3.967, 12.685], [5.993, 6.019, 14.057], [3.965, 5.994, 15.385], [8.002, 7.969, 16.719], [2.002, 7.991, 18.031], [1.998, 1.999, 19.341], [7.988, 1.998, 20.65], [7.989, 7.99, 21.966], [1.997, 7.99, 23.284], [1.998, 1.997, 24.602], [7.99, 1.998, 25.918], [7.988, 7.99, 27.232], [1.996, 7.989, 28.541], [1.996, 1.992, 29.856], [8.0, 1.993, 31.184], [7.996, 4.014, 16.71], [2.001, 3.993, 18.021], [2.001, 5.99, 19.339], [7.989, 5.991, 20.649], [7.989, 3.995, 21.968], [1.997, 3.995, 23.284], [1.998, 5.992, 24.602], [7.989, 5.992, 25.917], [7.989, 3.995, 27.235], [1.996, 3.997, 28.551], [1.994, 5.999, 29.863], [7.994, 5.998, 31.191], [3.984, 7.991, 16.698], [5.989, 7.985, 18.009], [5.992, 1.997, 19.325], [3.998, 1.998, 20.651], [3.996, 7.991, 21.969], [5.993, 7.99, 23.286], [5.993, 1.998, 24.601], [3.996, 1.998, 25.919], [3.997, 7.99, 27.234], [5.994, 7.991, 28.554], [5.994, 1.997, 29.875], [3.985, 1.995, 31.178], [3.99, 3.993, 16.687], [5.989, 3.999, 18.008], [5.989, 5.992, 19.333], [3.996, 5.992, 20.655], [3.997, 3.994, 21.97], [5.993, 3.995, 23.286], [5.993, 5.992, 24.601], [3.996, 5.992, 25.918], [3.996, 3.996, 27.237], [5.994, 3.995, 28.555], [5.996, 5.993, 29.873], [3.991, 5.996, 31.176]]}, "run_times": ["r²SCAN+rVV10 relaxation of a strained layer in VASP, 2 runs (4 to 32 atoms): 81 to 715 s each on 16 vCPUs (AMD EPYC).", "r²SCAN and HSE06 levels of a strained layer in VASP, 2 runs (4 to 32 atoms): 28 to 1,105 s each on 16 vCPUs (AMD EPYC, Intel Xeon).", "r²SCAN levels of a strained layer, without and with spin–orbit coupling, in VASP, 2 runs (4 to 32 atoms): 25 to 539 s each on 16 vCPUs (AMD EPYC, Intel Xeon).", "r²SCAN relaxation of the superlattice in VASP (96 atoms): 474 s on 60 vCPUs (Intel Xeon)."]}